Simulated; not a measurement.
{"formula": "SrCaSe2", "space_group": "P4/nmm", "property": "point defect", "of": {"defect": "Ca vacancy"}, "method": {"name": "r²SCAN+rVV10 supercell at one k-point, searched from several starting structures in PBEsol, corrected for its size, and set against HSE06's band edges", "program": "VASP 6.6.1, with our DFT code for the band edges and the permittivity, and pydefect 0.10.1 for the correction", "known_error": "This sort of defect wasn't checked systematically, but donors' levels deeper than 0.1 eV were 0.4 eV from measured ones on average, and anion vacancies' 0.6 eV, and localised holes were up to 0.8 eV too deep; formation energies were 0.5 eV off for Schottky and Frenkel pairs, nearly all in halides, and a like calculation of neutral oxygen vacancies was 0.8 eV off."}, "notes": ["Charges from +4 to −2 were calculated, in a supercell of 48 atoms whose images lie 9.6 Å apart. There, at one mean-value k-point, away from Γ, VASP relaxed 42 defect structures with PBEsol, and then, with r²SCAN+rVV10, the best at each charge that the defect held. A relaxation stops, often at its first step in the second functional, once it is predicted to gain under 4 meV more in the first or 8 meV in the second, and that gain is counted. One that runs out of steps may have up to 50 meV left. The size correction (after Kumagai and Oba) uses a static permittivity of 10.7 to 11.3 by axis.", "At a charge of 0 or above, the vacancy's holes can bond the anions around it in many ways. So further starting structures brought those anions together, or moved one towards the empty site. The most promising new structures, if any, were also relaxed in r²SCAN+rVV10, and count where it finds them clearly lower. A still lower one isn't ruled out.", "The remaining notes are on the crystal's structure and ground state.", "The gap in r²SCAN+rVV10 is typically 20 to 30% too narrow, by our tests."], "caution": "Some of these results are doubtful; see the notes after them.", "values": {"host_band_gap_eV": 2.99, "stable_charges": [2, -1, -2], "transition_levels": [{"charges": "+2/-1", "above_valence_band_eV": null, "below_conduction_band_eV": null}, {"charges": "-1/-2", "above_valence_band_eV": 1.03, "below_conduction_band_eV": 1.96, "kind": "hole localised at the defect"}], "formation_energy_with_fermi_level_at_valence_band_top_eV": {"+4": 2.8, "+3": 2.16, "+2": 1.8, "+1": 2.51, "0": 2.9, "-1": 2.92, "-2": 3.95}, "formation_energy_with_fermi_level_in_mid_gap_eV": 0.96, "growth_for_these_energies": {"favours_the_defect": "most", "chemical_potentials_from_elements_at_0_K_eV": {"Ca": -4.67}, "in_equilibrium_with": ["the phases into which the crystal would decompose, in its place", "elemental Se", "solid CaSe from the Materials Project"]}, "opposite_growth": {"chemical_potentials_from_elements_at_0_K_eV": {"Ca": 0.0}, "in_equilibrium_with": ["the phases into which the crystal would decompose, in its place", "elemental Ca"], "adds_to_formation_energy_eV": 4.67}, "unpaired_electrons": {"+2": 0, "-1": 1, "-2": 0}, "capture_of_a_carrier": {"charge_before": -1, "captures": "electron", "zero_phonon_line_eV": 1.96, "relaxation_energy_eV": 0.61, "mean_phonon_energy_meV": 21, "huang_rhys_factor": 29.3, "classical_barrier_to_nonradiative_capture_eV": 0.76, "emission_peak_if_radiative_eV": 1.35, "emission_width_at_300_K_eV": 0.43}}, "structure": {"origin_choice": 2, "cell": {"a": 4.31, "c": 12.135}, "sites": [["Sr", "2c", 0.25, 0.25, 0.1284], ["Ca", "2c", 0.25, 0.25, 0.6216], ["Se", "2c", 0.25, 0.25, 0.3809], ["Se", "2c", 0.25, 0.25, 0.8688]], "relaxed_in": "r²SCAN+rVV10", "starting_structure": "a calculated one from the Open Quantum Materials Database"}, "ground_state": {"method": "r²SCAN+rVV10", "program": "our DFT code", "energy_above_hull_meV_per_atom": 20, "magnetic_order": "none"}, "notes_on_the_results": {"notes": ["Aligned by the mean electrostatic potential, HSE06's valence-band top lies 0.30 eV below r²SCAN+rVV10's, and its conduction-band bottom 0.19 eV above r²SCAN+rVV10's, whose gap is 2.50 eV with the supercell's settings. Unless it is said below, a deep level stays put while those edges move, so its depth changes by that edge's shift.", "The level (+2/−1) isn't settled, since if the localised hole comes out too deep, it comes out too near the valence band. The crossing (+2/−2) doesn't depend on that, and lies 0.54 eV above the valence-band top. At the level (−1/−2) the hole is localised on a pair of Se that were 4.08 Å apart. Its energy is taken from the orbital that it empties, in the distorted cell with that orbital filled, since r²SCAN would spread it out, and moves with the valence-band top from r²SCAN to HSE06.", "At a charge of −2, its 6 nearest Se (at first 2.92 to 3.05 Å away) move about 0.15 Å outwards. At a charge of +2, one Se atom nearby moves 2.7 Å, into the empty site, and then has 2 Se at 2.52 Å. At a charge of −1 the defect has the localised hole. It is shared by two Se, which close from 4.08 to 3.74 Å and hold 40% of its orbital each.", "At a charge of 0 it or the atoms near it can rearrange, but the best such structure that was found misses being stable by 0.35 eV where it comes nearest: its 6 nearest Se (at first 2.92 to 3.05 Å away) move by up to 0.3 Å outwards and 0.8 Å inwards, and two Se have formed a bond of 2.44 Å.", "These energies put the crystal 20 meV per atom above its competing phases of other formulas, which is within the functional's error, so it is taken as level with them, which narrows the chemical potentials' range or fixes them.", "At a charge of −1 the defect can capture an electron from the conduction-band bottom, which frees 1.96 eV. The atoms then move, by 3.5 amu^½ Å in mass-weighted distance, and give 0.61 eV to phonons, so the emission peaks at 1.35 eV. Of that relaxation, 0.20 eV is the correction for the cell's size, mostly for the ions' polarisation beyond it. The motion and its forces are only those within the cell. By the forces that set off that motion, the phonons' mean energy is 21 meV, and so the Huang–Rhys factor is 29. That makes the band 0.26 eV wide at half its height in the cold, and 0.43 eV at 300 K. The two states' parabolas cross 0.76 eV up, which is the classical barrier to capture without light. Any error in HSE06's gap passes into these energies. Stiff modes rule the phonons' mean energy, so the Huang–Rhys factor is a lower bound. In our tests in GaN, this method's emission peaks were 0.15 to 0.9 eV too low.", "These numbers aren't settled, and are only for information. Counted from the valence-band top, the runs put the level (+2/−1) at 0.37 eV.", "With the Fermi level less than 1.02 eV below the conduction-band bottom its energy is below zero, so it would form until it had pushed the Fermi level back.", "The size correction reaches 2.0 eV, so the energy at a charge of +4 is less sure. Only the nearest neighbours are listed, so longer bonds may be left out. HSE06 often makes so wide a gap too narrow, by a few tenths of an eV or, in the widest, by over 2 eV, so levels may lie further from one edge or both than is given, and one just inside the true gap may be missed. The edges' error also passes into the formation energies of charged states, and of those with a shallow or localised carrier.", "The remaining notes are on the crystal's structure and ground state.", "Another structure of this formula, one from Alexandria in space group R-3m, lies 10 meV per atom below the crystal."]}, "run_times": {"this_property": ["Our DFT code, r²SCAN single point, 2 runs (8 atoms): 6 s (50 k-points) and 8 s (243 k-points) on 4 vCPUs (AMD EPYC).", "Our DFT code, r²SCAN single point with band energies, 4 runs (8 atoms): from 6 s (50 k-points, bands at 5 k-points) to 13 s (50 k-points, bands at 40 k-points) on 4 vCPUs (AMD EPYC), summing to 35 s.", "Our DFT code, HSE06 single point with band energies (8 atoms, 50 k-points, bands at 2 k-points): 43 s on 16 vCPUs (AMD EPYC).", "Our DFT code, r²SCAN DFPT Γ-point phonons, permittivity and Born charges with their ground state (8 atoms, 100 k-points, further k-points of its own for the field's response): 31 s on 16 vCPUs (AMD EPYC).", "pydefect, finite-size charge corrections, 48 runs: 2 to 9 s each on 4 vCPUs, summing to 2.6 min.", "Its runs, timed or not, include those on the perfect crystal, and any on an element, but not those behind its hull of competing phases."]}}